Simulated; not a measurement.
{"series": "Ions by the loss of Me from GeMeBrₙ, in the gas", "what_changes": "the number of Br ligands, n", "about": "These values are gathered from the members' own records, and the series may have further members that aren't given here. A pair of members is compared in the methods that have both. The methods disagree on it if two put it in opposite orders, each by more than any stated margin, and it's otherwise too close to tell if one is within that margin. Signs are counted likewise. A percentage is null where the mean size is within the margin. Agreement between methods doesn't show that they're right.", "quantities": [{"quantity": "the threshold at 0 K of dissociative attachment, with the electron on what is lost, in eV", "methods_and_checks": ["A threshold is the least energy that an electron has to bring for the parts at rest, with no barrier or resonance calculated, and a negative one means that the step gives out energy. Single points in PySCF, in a triple-zeta basis with diffuse functions (quadruple zeta for CCSD(T)), on ωB97X-D3(BJ) structures, with a shared spin–orbit shift and, unless the value is vertical, zero-point energy. A member may never have been made. Each ion has the lowest form that any start reached. Other isomers weren't searched for, and may lie lower. Thresholds of attachment aren't checked against measurements."], "members": [{"member": "e⁻ + GeMe → Ge + CH3⁻", "note": "One determinant may give only part of the spin–orbit lowering of the free Ge, so thresholds that produce it may be too high.", "ωB97M-V": 2.56, "PBE0-D3(BJ)": 2.67, "r²SCAN-D4": 2.63, "B2GP-PLYP-D3(BJ)": 2.61, "CCSD(T)": 2.51}, {"member": "e⁻ + GeMeBr → GeBr + CH3⁻", "ωB97M-V": 2.63, "PBE0-D3(BJ)": 2.7, "r²SCAN-D4": 2.61, "B2GP-PLYP-D3(BJ)": 2.68, "CCSD(T)": 2.62}, {"member": "e⁻ + GeMeBr2 → GeBr2 + CH3⁻", "ωB97M-V": 1.23, "PBE0-D3(BJ)": 1.43, "r²SCAN-D4": 1.41, "B2GP-PLYP-D3(BJ)": 1.34, "CCSD(T)": 1.25}, {"member": "e⁻ + GeMeBr3 → GeBr3 + CH3⁻", "ωB97M-V": 3.12, "PBE0-D3(BJ)": 3.14, "r²SCAN-D4": 3.0, "B2GP-PLYP-D3(BJ)": 3.2, "CCSD(T)": 3.2}], "agreement": {"margin": 0.05, "all methods": {"on_each_member's_sign": {"agree": 4, "disagree": 0}, "on_each_pair's_order": {"agree": 5, "disagree": 0, "too_close_to_tell": 1}}, "PBE0-D3(BJ) against ωB97M-V": {"on_each_member's_sign": {"agree": 4, "disagree": 0}, "on_each_pair's_order": {"agree": 5, "disagree": 0, "too_close_to_tell": 1}, "mean_difference": 0.1, "mean_absolute_difference_as_percent_of_the_mean_size": 4.2, "mean_absolute_difference_in_changes_between_members_as_percent_of_their_mean_size": 10.1}, "r²SCAN-D4 against ωB97M-V": {"on_each_member's_sign": {"agree": 4, "disagree": 0}, "on_each_pair's_order": {"agree": 5, "disagree": 0, "too_close_to_tell": 1}, "mean_difference": 0.0275, "mean_absolute_difference_as_percent_of_the_mean_size": 4.1, "mean_absolute_difference_in_changes_between_members_as_percent_of_their_mean_size": 17.2}, "B2GP-PLYP-D3(BJ) against ωB97M-V": {"on_each_member's_sign": {"agree": 4, "disagree": 0}, "on_each_pair's_order": {"agree": 6, "disagree": 0}, "mean_difference": 0.0725, "mean_absolute_difference_as_percent_of_the_mean_size": 3.0, "mean_absolute_difference_in_changes_between_members_as_percent_of_their_mean_size": 3.7}, "CCSD(T) against ωB97M-V": {"on_each_member's_sign": {"agree": 4, "disagree": 0}, "on_each_pair's_order": {"agree": 6, "disagree": 0}, "mean_difference": 0.01, "mean_absolute_difference_as_percent_of_the_mean_size": 1.7, "mean_absolute_difference_in_changes_between_members_as_percent_of_their_mean_size": 7.3}}}, {"quantity": "the threshold at 0 K of dissociative ionisation, in eV", "methods_and_checks": ["A threshold is the least energy that an electron has to bring for the parts at rest, with no barrier or resonance calculated, and a negative one means that the step gives out energy. Single points in PySCF, in a triple-zeta basis with diffuse functions (quadruple zeta for CCSD(T)), on ωB97X-D3(BJ) structures, with a shared spin–orbit shift and, unless the value is vertical, zero-point energy. A member may never have been made. Each ion has the lowest form that any start reached. Other isomers weren't searched for, and may lie lower. The check that follows covers only the members that are marked as within it. On 16 measured thresholds of dissociative ionisation (of halomethanes, three hydrides and three carbonyls), ωB97M-V is off by a mean of 0.25 eV (2.1%), which passes the limit of 3% that was set beforehand, as do its trends."], "members": [{"member": "e⁻ + GeMe → Ge⁺ + CH3 + 2 e⁻", "ωB97M-V": 10.27, "PBE0-D3(BJ)": 10.42, "r²SCAN-D4": 10.45, "B2GP-PLYP-D3(BJ)": 10.28, "CCSD(T)": 10.35}, {"member": "e⁻ + GeMeBr → GeBr⁺ + CH3 + 2 e⁻", "ωB97M-V": 9.94, "PBE0-D3(BJ)": 9.97, "r²SCAN-D4": 9.88, "B2GP-PLYP-D3(BJ)": 9.89, "CCSD(T)": 9.98}, {"member": "e⁻ + GeMeBr2 → GeBr2⁺ + CH3 + 2 e⁻", "ωB97M-V": 10.92, "PBE0-D3(BJ)": 10.89, "r²SCAN-D4": 10.78, "B2GP-PLYP-D3(BJ)": 10.87, "CCSD(T)": 10.96}, {"member": "e⁻ + GeMeBr3 → GeBr3⁺ + CH3 + 2 e⁻", "ωB97M-V": 11.3, "PBE0-D3(BJ)": 11.21, "r²SCAN-D4": 11.07, "B2GP-PLYP-D3(BJ)": 11.21, "CCSD(T)": 11.31}], "agreement": {"margin": 0.05, "all methods": {"on_each_member's_sign": {"agree": 4, "disagree": 0}, "on_each_pair's_order": {"agree": 6, "disagree": 0}}, "PBE0-D3(BJ) against ωB97M-V": {"on_each_member's_sign": {"agree": 4, "disagree": 0}, "on_each_pair's_order": {"agree": 6, "disagree": 0}, "mean_difference": 0.015, "mean_absolute_difference_as_percent_of_the_mean_size": 0.7, "mean_absolute_difference_in_changes_between_members_as_percent_of_their_mean_size": 16.5}, "r²SCAN-D4 against ωB97M-V": {"on_each_member's_sign": {"agree": 4, "disagree": 0}, "on_each_pair's_order": {"agree": 6, "disagree": 0}, "mean_difference": -0.0625, "mean_absolute_difference_as_percent_of_the_mean_size": 1.4, "mean_absolute_difference_in_changes_between_members_as_percent_of_their_mean_size": 27.7}, "B2GP-PLYP-D3(BJ) against ωB97M-V": {"on_each_member's_sign": {"agree": 4, "disagree": 0}, "on_each_pair's_order": {"agree": 6, "disagree": 0}, "mean_difference": -0.045, "mean_absolute_difference_as_percent_of_the_mean_size": 0.5, "mean_absolute_difference_in_changes_between_members_as_percent_of_their_mean_size": 6.3}, "CCSD(T) against ωB97M-V": {"on_each_member's_sign": {"agree": 4, "disagree": 0}, "on_each_pair's_order": {"agree": 6, "disagree": 0}, "mean_difference": 0.0425, "mean_absolute_difference_as_percent_of_the_mean_size": 0.4, "mean_absolute_difference_in_changes_between_members_as_percent_of_their_mean_size": 4.4}}}, {"quantity": "the threshold at 0 K of dissociative attachment, with the electron on what remains, in eV", "methods_and_checks": ["A threshold is the least energy that an electron has to bring for the parts at rest, with no barrier or resonance calculated, and a negative one means that the step gives out energy. Single points in PySCF, in a triple-zeta basis with diffuse functions (quadruple zeta for CCSD(T)), on ωB97X-D3(BJ) structures, with a shared spin–orbit shift and, unless the value is vertical, zero-point energy. A member may never have been made. Each ion has the lowest form that any start reached. Other isomers weren't searched for, and may lie lower. Thresholds of attachment aren't checked against measurements."], "members": [{"member": "e⁻ + GeMe → Ge⁻ + CH3", "ωB97M-V": 1.45, "PBE0-D3(BJ)": 1.28, "r²SCAN-D4": 1.06, "B2GP-PLYP-D3(BJ)": 1.4, "CCSD(T)": 1.28}, {"member": "e⁻ + GeMeBr → GeBr⁻ + CH3", "ωB97M-V": 1.36, "PBE0-D3(BJ)": 1.22, "r²SCAN-D4": 1.01, "B2GP-PLYP-D3(BJ)": 1.31, "CCSD(T)": 1.28}, {"member": "e⁻ + GeMeBr2 → GeBr2⁻ + CH3", "ωB97M-V": -0.33, "PBE0-D3(BJ)": -0.29, "r²SCAN-D4": -0.42, "B2GP-PLYP-D3(BJ)": -0.31, "CCSD(T)": -0.34}, {"member": "e⁻ + GeMeBr3 → GeBr3⁻ + CH3", "ωB97M-V": -0.69, "PBE0-D3(BJ)": -0.66, "r²SCAN-D4": -0.84, "B2GP-PLYP-D3(BJ)": -0.64, "CCSD(T)": -0.61}], "agreement": {"margin": 0.05, "all methods": {"on_each_member's_sign": {"agree": 4, "disagree": 0}, "on_each_pair's_order": {"agree": 5, "disagree": 0, "too_close_to_tell": 1}}, "PBE0-D3(BJ) against ωB97M-V": {"on_each_member's_sign": {"agree": 4, "disagree": 0}, "on_each_pair's_order": {"agree": 6, "disagree": 0}, "mean_difference": -0.06, "mean_absolute_difference_as_percent_of_the_mean_size": 9.9, "mean_absolute_difference_in_changes_between_members_as_percent_of_their_mean_size": 9.9}, "r²SCAN-D4 against ωB97M-V": {"on_each_member's_sign": {"agree": 4, "disagree": 0}, "on_each_pair's_order": {"agree": 5, "disagree": 0, "too_close_to_tell": 1}, "mean_difference": -0.245, "mean_absolute_difference_as_percent_of_the_mean_size": 25.6, "mean_absolute_difference_in_changes_between_members_as_percent_of_their_mean_size": 13.6}, "B2GP-PLYP-D3(BJ) against ωB97M-V": {"on_each_member's_sign": {"agree": 4, "disagree": 0}, "on_each_pair's_order": {"agree": 6, "disagree": 0}, "mean_difference": -0.0075, "mean_absolute_difference_as_percent_of_the_mean_size": 4.4, "mean_absolute_difference_in_changes_between_members_as_percent_of_their_mean_size": 4.6}, "CCSD(T) against ωB97M-V": {"on_each_member's_sign": {"agree": 4, "disagree": 0}, "on_each_pair's_order": {"agree": 5, "disagree": 0, "too_close_to_tell": 1}, "mean_difference": -0.045, "mean_absolute_difference_as_percent_of_the_mean_size": 8.9, "mean_absolute_difference_in_changes_between_members_as_percent_of_their_mean_size": 10.1}}}]}